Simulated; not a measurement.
{"formula": "SrCaF4", "space_group": "R-3m", "property": "orbital make-up of the electronic states", "method": {"name": "r²SCAN, with Löwdin's projections of the states", "program": "our DFT code", "known_error": "In our tests on 61 crystals, our DFT code and VASP agreed within 0.05 eV on a centre and 1 point on a share nine times in ten, but another choice of orbitals often changes a share by 10 to 60% of itself, and typically moves a centre by 0.1 eV, or by 0.3 for an early metal's d and 0.7 for a metal's p."}, "notes": ["Our DFT code projects the states on free atoms' orbitals, made orthogonal by Löwdin's method, and our own script averages over energy, so counts and shares are approximate.", "A shell's centre is the mean energy of the middle 80% of its filled states, over all its element's atoms, and its marks are the means around their 10% and 90% points. Its count includes its share of the bonds, so a formally empty shell has one too.", "What a shell has below the lowest energy that is counted, as in the 2s bands of N, O and F, is left out, so its count can be short.", "Energies are from the valence-band top, and states are counted down to −12 eV. A shell may have gaps between its marks, so its centre is a mean and needn't be a level. Weight in a distant band can pull a mark far out, and the centre too.", "The shares of the highest filled and the lowest empty state are means over any states that are degenerate with them. Those within 0.3 eV can differ, since a flatter band nearby can outweigh that state.", "The empty d shells of Sr and Ca are projected on for the shares, and not for the counts.", "The d shells of Sr and Ca are wide enough to take in part of the neighbours' states, so their weight in the filled states can be too high.", "The remaining notes are on the crystal's structure and ground state.", "The gap of a halide in r²SCAN is typically 25 to 35% too narrow, by our tests."], "caution": "Some of these results are doubtful; see the notes after them.", "values": {"filled_shells": {"F 2p": {"electrons_per_atom": 5.8, "centre_eV": -1.11, "lower_mark_eV": -1.9, "upper_mark_eV": -0.2}}, "shares_within_0.3_eV_of_the_valence_band_top_percent": {"F 2p": 97, "Ca 3d": 1, "Sr 4d": 1, "the rest": 1}, "shares_within_0.3_eV_of_the_conduction_band_bottom_percent": {"F 2p": 1, "the rest": 98}, "shares_of_the_highest_filled_state_percent": {"F 2p": 99, "the rest": 1}, "shares_of_the_lowest_empty_state_percent": {"the rest": 100}}, "structure": {"cell": {"a": 3.979, "c": 19.408}, "sites": [["Sr", "3a", 0, 0, 0], ["Ca", "3b", 0, 0, 0.5], ["F", "6c", 0, 0, 0.1292], ["F", "6c", 0, 0, 0.3794]], "relaxed_in": "r²SCAN", "starting_structure": "a calculated one from the Alexandria database"}, "ground_state": {"method": "r²SCAN", "program": "our DFT code", "energy_above_hull_meV_per_atom": 15, "magnetic_order": "none"}, "notes_on_the_results": {"notes": ["The rest of the states lies in shells that aren't named, such as most elements' outer s, or in no orbital, as between the atoms. At the conduction-band bottom it is so large that the named shells are a poor description. Most metals' empty p shells aren't projected on, so their neighbours' counts and shares take in part of that weight."]}, "run_times": {"this_property": ["Our DFT code, r²SCAN single point with density of states, 2 runs (6 atoms, 8×8×8 k-mesh, 16×16×16 k-mesh for the density of states): 7 to 8 s each on 16 vCPUs (AMD EPYC).", "Of these, the runs added for the analysis of the shells (methods run: r²SCAN) used 1.9 vCPU-minutes.", "Of these, the runs added for the analysis of the band edges (methods run: r²SCAN) used 2.1 vCPU-minutes.", "A calculation may also rest on runs that weren't added for it."]}}